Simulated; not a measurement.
{"formula": "Ba3SrSb2O9", "space_group": "P-1", "property": "point defect", "of": {"defect": "Ba vacancy", "site": ["Ba", "2i", 0.3567, 0.6781, 0.5976]}, "method": {"name": "HSE06 supercell at one k-point, with the atoms held where r²SCAN left them after a search in PBEsol, and corrected for its size", "program": "VASP 6.6.1, with our DFT code for the band gap and the permittivities, and pydefect 0.10.1 for the correction", "known_error": "This sort of defect wasn't checked systematically, but donors' levels deeper than 0.1 eV were 0.3 eV from measured ones on average, and anion vacancies' 0.5 eV; it binds localised holes less deeply than our study in r²SCAN, by up to 2 eV in the widest gaps."}, "notes": ["VASP then ran HSE06 on four of the defect's structures and on the perfect cell, with the atoms held. Those are the states that were stable in r²SCAN or might become so, and the hybrid hasn't tested any other charge. The valence-band top is the perfect cell's highest level, moved by r²SCAN's step from its k-point to the true top, and the gap of 5.1 eV is HSE06's by our DFT code. These values leave out spin–orbit coupling, which hardly changes the ground state's gap.", "Only the nearest neighbours are listed, so longer bonds may be left out.", "The remaining notes are on the crystal's structure and ground state.", "The gap in r²SCAN is typically 20 to 30% too narrow, by our tests."], "caution": "Some of these results are doubtful; see the notes after them.", "values": {"host_band_gap_eV": 5.12, "stable_charges": null, "transition_levels": [{"charges": "+1/-2", "above_valence_band_eV": null, "below_conduction_band_eV": null}]}, "structure": {"cell": {"a": 6.114, "b": 6.118, "c": 15.173, "alpha": 90.17, "beta": 91.99, "gamma": 119.79}, "sites": [["Ba", "2i", 0.0115, 1.005, 0.2498], ["Ba", "2i", 0.3087, 0.6465, 0.9067], ["Ba", "2i", 0.3567, 0.6781, 0.5976], ["Sr", "1a", 0, 0, 0], ["Sr", "1b", 0, 0, 0.5], ["Sb", "2i", 0.3087, 0.6493, 0.344], ["Sb", "2i", 0.3591, 0.6874, 0.1562], ["O", "2i", 0.0542, 0.5641, 0.2346], ["O", "2i", 0.0815, 0.327, 0.3939], ["O", "2i", 0.1761, 0.8421, 0.3981], ["O", "2i", 0.1774, 0.3999, 0.0767], ["O", "2i", 0.2756, 0.908, 0.0906], ["O", "2i", 0.3131, 0.1996, 0.891], ["O", "2i", 0.4151, 0.2602, 0.5713], ["O", "2i", 0.4378, 0.486, 0.2544], ["O", "2i", 0.5151, 0.9468, 0.2612]], "relaxed_in": "r²SCAN", "starting_structure": "a measured one from the Crystallography Open Database"}, "ground_state": {"method": "r²SCAN", "program": "our DFT code", "energy_above_hull_meV_per_atom": 0, "magnetic_order": "none"}, "notes_on_the_results": {"notes": ["Charges from +2 to −2 were calculated, in a supercell of 90 atoms whose images lie 10.6 Å apart. There, at one mean-value k-point, away from Γ, VASP relaxed 38 defect structures with PBEsol, and then, with r²SCAN, the best at each charge that the defect held. A relaxation stops, often at its first step in the second functional, once it is predicted to gain under 4 meV more in the first or 8 meV in the second, and that gain is counted. One that runs out of steps may have up to 50 meV left. The size correction (after Kumagai and Oba) uses a static permittivity of 16 to 28 by axis. Of three sites it is on the one that is lowest at a charge of −2, by 0.01 and 0.17 eV in PBEsol. Its other charges were started only there, and on another site its levels may differ.", "The study in r²SCAN has these doubts. The closed shell at a charge of 0 came out unstable beside a stable open one, from whose structure it wasn't started. So a lower form or spin of it may have been missed, and its energy and levels aren't settled. With the Fermi level at the valence-band top, Sr on Ba's site and a distant vacancy of Sr together cost 2.8 eV less, so there this vacancy may turn into such a pair. By this method a hole also traps itself in the perfect crystal, by 0.89 eV, so no more than the rest of its depth binds it to the defect. The hybrid ran only on its structures, so a level beside a charge of 0 isn't settled here either.", "As the Fermi level rises through the gap, the defect's charge seems to go from +1 to −2. (+1/−2) isn't settled, and came out 1.36 eV above the valence-band top and 3.77 eV below the conduction-band bottom. It takes more than one electron at once (negative U), and there the charge 0 lies 0.62 eV higher and −1 lies 0.30 eV higher.", "Counting from the valence-band top, the study from r²SCAN's energies, in the same gap, has (+1/−1) unsettled at 1.07 eV; (−1/−2) at 1.51 eV. That study's energy at a charge of −1 isn't plain r²SCAN's, whose self-interaction tends to spread a carrier. The trapped hole's energy is taken from its orbital, as calculated in the same structure without that carrier. Not all of that study's levels are settled.", "At a charge of −2, its 7 nearest O (at first 2.67 to 3.23 Å away) move by 0.1 to 0.5 Å outwards. At a charge of +1, with one unpaired electron and 96% of the atoms' spin on two O, one O atom nearby moves 2.6 Å, and then has 1 O at 1.34 Å, while one other O atom moves 1.7 Å towards the site.", "At a charge of +1, HSE06 leaves a force of 1.1 eV/Å, net of any in the perfect cell, on an atom, so that state might gain up to some tenths of an eV by relaxing. With self-interaction taken out, the study in r²SCAN traps a hole 1.51 eV from the valence-band top, at a charge of −1. Methods can differ by half an eV or more on such a carrier, even on one structure.", "At a charge of +2 and 0 at least one starting structure didn't settle, or rearranged the whole cell, and is left out. At a charge of 0 or above, the vacancy's holes can bond the anions around it in many ways. So further starting structures brought those anions together, or moved one towards the empty site. The most promising new structures, if any, were also relaxed in r²SCAN, and count where it finds them clearly lower. A still lower one isn't ruled out.", "HSE06 often makes so wide a gap too narrow, by a few tenths of an eV or, in the widest, by over 2 eV, so levels may lie further from one edge or both than is given, and one just inside the true gap may be missed."]}, "run_times": {"this_property": ["Our DFT code, r²SCAN single point (30 atoms, 24 k-points): 8 s on 16 vCPUs (Intel Xeon).", "Our DFT code, HSE06 single point with band energies (30 atoms, 12 k-points, bands at 4 k-points): 5.0 min on 16 vCPUs (Intel Xeon).", "Our DFT code, r²SCAN single point with band energies (30 atoms, 50 k-points, bands at 4 k-points): 22 s on 16 vCPUs (Intel Xeon).", "Our DFT code, r²SCAN DFPT Γ-point phonons, permittivity and Born charges with their ground state (30 atoms, 24 k-points, further k-points of its own for the field's response): 2.7 min on 16 vCPUs (AMD EPYC).", "pydefect, finite-size charge corrections, 40 runs: 2 to 4 s each on 4 vCPUs, summing to 1.8 min.", "Its runs, timed or not, include those on the perfect crystal, and the semilocal search for the defect's structures."]}}